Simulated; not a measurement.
{"formula": "Sc4SnSiC2", "space_group": "P-6m2", "property": "plasma frequency and Fermi velocity", "method": {"name": "r²SCAN", "program": "The DFT code and BoltzTraP2 26.3.1", "known_error": "In our tests on 28 metals, its plasma frequencies missed the measured ones by 13% in the median and were mostly too high, most of all in the magnets Fe and FeSn, at 1.7 and 2.6 times the measured."}, "notes": ["BoltzTraP2 interpolated the bands from 735 irreducible k-points. The sums over the Fermi surface are at 300 K, without spin–orbit coupling. The plasma frequency is Drude's, unscreened. All electrons are taken to have one mean free path λ, which isn't calculated. Correlations that make electrons heavier are left out."], "structure": {"cell": {"a": 3.342, "c": 14.327}, "sites": [["Sc", "2g", 0, 0, 0.3484], ["Sc", "2h", "1/3", "2/3", 0.1776], ["Sn", "1a", 0, 0, 0], ["Si", "1d", "1/3", "2/3", 0.5], ["C", "2i", "2/3", "1/3", 0.2598]], "relaxed_in": "r²SCAN", "starting_structure": "a calculated one from the Open Quantum Materials Database"}, "values": {"plasma_frequency_eV": 4.81, "rms_fermi_velocity_1e5_m_per_s": 8.79, "resistivity_times_mean_free_path_1e-16_ohm_m2": 20.2, "lowest_plasma_frequency_eV": 0.49, "highest_plasma_frequency_eV": 5.88, "resistivity_times_mean_free_path_along_best_axis_1e-16_ohm_m2": 13.5, "resistivity_times_mean_free_path_along_worst_axis_1e-16_ohm_m2": null}, "ground_state": {"method": "r²SCAN", "program": "dft", "energy_above_hull_meV_per_atom": 76, "magnetic_order": "none"}, "notes_on_the_results": {"notes": ["The plasma frequency is 5.88 eV in the ab plane and 0.49 along c, with a root mean square of 4.81. On their own k-mesh, these sums have 0.20 states per eV and atom at the Fermi level.", "The resistivity times λ is 13.5 × 10⁻¹⁶ Ω m² in the ab plane and 1600 along c, with a harmonic mean of 20.2. A product of over 999 isn't given as a value, since it is only rough, and the k-mesh's noise can make it far too low."]}, "run_times": {"this_property": ["r²SCAN single point with band energies, 2 runs (8 atoms, 432 k-points): 13 s (bands at 72 k-points) and 33 s (bands at 132 k-points) on 4 vCPUs.", "r²SCAN single point with band energies, 5 runs (8 atoms, 432 k-points): from 7 s (bands at 300 k-points) to 12 s (bands at 320 k-points) on 16 vCPUs (AMD EPYC), summing to 51 s.", "BoltzTraP2, band interpolation and Boltzmann transport, 4 runs (8 atoms, 4 bands): from 7 s (72 irreducible k-points) to 10 s (735 irreducible k-points) on 4 vCPUs (Intel Xeon), summing to 34 s.", "Together these used 19 vCPU-minutes."]}}